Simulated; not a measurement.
{"formula": "Pd6ZnAl", "space_group": "P4/mmm", "property": "orbital make-up of the electronic states", "method": {"name": "r²SCAN, with Löwdin's projections of the states", "program": "our DFT code", "known_error": "In our tests on 61 crystals, our DFT code and VASP agreed within 0.05 eV on a centre and 1 point on a share nine times in ten, but another choice of orbitals often changes a share by 10 to 60% of itself, and typically moves a centre by 0.1 eV, or by 0.3 for an early metal's d and 0.7 for a metal's p."}, "notes": ["Our DFT code projects the states on free atoms' orbitals, made orthogonal by Löwdin's method, and our own script averages over energy, so counts and shares are approximate.", "A shell's centre is the mean energy of the middle 80% of its filled states, over all its element's atoms, and its marks are the means around their 10% and 90% points. Its count includes its share of the bonds, so a formally empty shell has one too.", "In our tests against measurement (in arXiv:1505.05245 and arXiv:2007.11150), r²SCAN put the d states of Zn and Cd 1.6 to 3.2 eV too high.", "Energies are from the Fermi level, and states are counted down to −12 eV, or −17 for Zn 3d and Al 3p. A shell may have gaps between its marks, so its centre is a mean and needn't be a level. Weight in a distant band can pull a mark far out, and the centre too.", "Densities of states are of both spins, and are converged to about 5%, except beside narrow peaks and in dips. Those at the Fermi level are averaged over about 0.1 eV, so beside a steep edge they take in its tail.", "The rest of the states lies in shells that aren't named, such as most elements' outer s, or in no orbital, as between the atoms. Most metals' empty p shells aren't projected on, so their neighbours' counts and shares take in part of that weight."], "structure": {"cell": {"a": 3.873, "c": 7.74}, "sites": [["Pd", "1a", 0, 0, 0], ["Pd", "1b", 0, 0, 0.5], ["Pd", "4i", 0, 0.5, 0.2525], ["Zn", "1c", 0.5, 0.5, 0], ["Al", "1d", 0.5, 0.5, 0.5]], "relaxed_in": "r²SCAN", "starting_structure": "a guess, made by putting other elements into a known structure and scaling its cell"}, "values": {"filled_shells": {"Pd 4d": {"electrons_per_atom": 9.4, "centre_eV": -2.73, "lower_mark_eV": -4.7, "upper_mark_eV": -0.8}, "Zn 3d": {"electrons_per_atom": 10.0, "centre_eV": -6.93, "lower_mark_eV": -7.0, "upper_mark_eV": -6.3}, "Al 3p": {"electrons_per_atom": 2.0, "centre_eV": -3.86, "lower_mark_eV": -5.9, "upper_mark_eV": -1.1}}, "states_at_the_fermi_level_per_eV_per_atom": 0.88, "mean_states_per_eV_per_atom_in_ranges_from_the_fermi_level": {"−1.5 to 0 eV": 1.25, "−0.3 to 0 eV": 1.12, "0 to 0.3 eV": 0.64, "0 to 1.5 eV": 0.28}, "shares_at_the_fermi_level_percent": {"Pd 4d": 80, "Al 3p": 2, "the rest": 18}, "states_at_the_fermi_level_per_eV_per_atom_of_its_element": {"Pd 4d": 0.94, "Zn 3d": 0.016, "Al 3p": 0.13}}, "ground_state": {"method": "r²SCAN", "program": "our DFT code", "energy_above_hull_meV_per_atom": 58, "magnetic_order": "none"}, "notes_on_the_results": {"notes": ["Within 1.5 eV of the Fermi level the density of states, per eV and atom and averaged over about 0.1 eV, is highest (2.37) at the lower end of that range. Within 1.5 eV of the Fermi level it is lowest (0.15) at the upper end of that range."]}, "run_times": {"this_property": ["Our DFT code, r²SCAN single point with density of states (8 atoms, 405 k-points, 2,601-point k-mesh for the density of states): 15 s on 16 vCPUs (AMD EPYC)."]}}